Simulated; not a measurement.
{"film": "hydrogenated amorphous silicon carbide (SiC:H) with 42% H", "guest": "Sb", "method": "Plane-wave PAW DFT in our DFT code, at Γ, in fixed periodic cells with one added atom of the guest. Many starts were proposed by a learned potential, and r²SCAN found every structure here, with a cutoff of 330 eV, coarse grids and a held total spin. Energies are single points at those structures, with a free spin and the program's search for lower electronic states, in r²SCAN, r²SCAN+rVV10 and PBEsol at 570 eV, and in HSE06 and DD-PBE0 at 510 eV. (The cutoffs are smooth, and the program's warnings quote their upper ends, 10% higher.) Another method may prefer another site, spin or path than r²SCAN's. DD-PBE0 is PBE0 with 1/ε∞ of exact exchange, here 0.24. A full shell with a wide gap was tested for a magnetic state only in r²SCAN. There is no spin–orbit coupling, and no thermal or zero-point term. A cell's highest filled and lowest empty Kohn–Sham levels are given where they lie at the guest, shifted for its images, which can put them outside the gap.", "cells": "The film is modelled by 5 periodic cells, with no surface, which were chosen from 12 for a low energy and a wide gap. Each was built from chosen groups, with no dangling bond, by Wooten, Winer and Weaire's bond switching on our own rough springs, at a chosen 1.95 g/cm³, so its chemistry is assumed, and a deposited film has more defects. The learned potential PET-MAD-S 1.6 then relaxed each, with or without a brief anneal, and kept whichever of 70 or more local disturbances lowered it, and r²SCAN+rVV10 relaxed it to zero stress. This record uses 3 of them.", "check_against_measurements": "We found no measured energy of solution or charge level to check these against. Ten ions' bonds in silica, two silicate glasses and As₂Se₃ were a mean of 3.7% from those in X-ray absorption, and mostly too long, which missed our mark of 3%. The measured ions have compensating charges nearby, which these lack, and six are in a glass of another composition.", "known_errors": "Cells scatter by a median 0.14 eV, and in 10 trials another seed's first search moved the stablest energy by a mean of 0.15 eV (each about 6% of a typical one), and at worst by 0.65 eV. In cells four times as large, 9 energies at charge +1 moved by a mean of 0.02 eV (about 1%), 16 at +2 by 0.10 eV (2%), and 10 at higher charges by 0.25 eV (5%), and at worst by 0.53 eV. About a tenth of charged sites have a potential that is centred away from the guest, and can be further off. VASP's r²SCAN, at the same structures, differed from 21 energies of solution by a mean of 0.04 eV (1.5%). A search twice as hard found a site over 0.1 eV lower for 16 of 81 charges, and ended that much higher for 3. Real films have rarer and deeper sites, and other defects, than a few small cells do, and their density may differ.", "film_alone": {"atoms_in_a_cell": {"Si": 40, "C": 44, "H": 60}, "density_g_per_cm3": 1.98, "r²SCAN_permittivity_at_Γ_as_a_median_of_three_cells": {"static": 5.76, "optical": 4.25}, "gap_at_Γ_eV": {"r²SCAN": 3.09, "r²SCAN+rVV10": 3.06, "PBEsol": 2.67, "HSE06": 3.7, "DD-PBE0": 4.37}}, "definitions": "An energy of solution is that of moving one atom from its own crystal (rhombohedral Sb, relaxed in each semilocal method on a dense mesh), or from the vacuum, to the lowest site found in a cell. Any electrons go to or from the middle of that method's gap. A real contact sets another Fermi level, and each eV higher adds the charge × 1 eV, so a negative energy needn't mean that the metal dissolves. A charge is the whole cell's, and needn't be the guest's oxidation state. Its images are corrected by Kumagai and Oba's scheme. Charges from −1 to +3 were tried. A learned potential relaxed over 100 starts in a cell, in its voids and its bonds, and at each charge r²SCAN relaxed the lowest few and some others. The guest replaces no atom, so a slow reaction with the film could end lower. A charge has values only if r²SCAN leaves no loose electron, hole or spin in the film in at least half of the cells, though the film's own bonds may take up or give a pair of electrons. A level under 0 or over the gap lies in a band. Two of the film's atoms count as bonded up to 0.33 Å over their covalent radii's sum, unless both are Si, Ge, B or P and they share two or more N, O or C neighbours. A bond is listed as broken or made only if their distance also changes by over 0.5 Å, and a metal's contacts with metals, Si or Ge aren't listed.", "stablest_charge_at_mid-gap": {"r²SCAN": "0", "r²SCAN+rVV10": "0", "PBEsol": "0", "HSE06": "0", "DD-PBE0": "0"}, "its_mean_energy_of_solution_eV": {"from_its_crystal": {"r²SCAN": 1.81, "r²SCAN+rVV10": 1.63, "PBEsol": 1.78}, "from_the_free_atom": {"r²SCAN": -0.73, "r²SCAN+rVV10": -1.16, "PBEsol": -1.32, "HSE06": -0.53, "DD-PBE0": -0.55}}, "references'_moments_μB": {"the_free_atom": 3.0}, "mean_charge_levels_over_the_valence_edge_eV": {"r²SCAN": {"+1/0": 0.67, "0/−1": 1.92}, "r²SCAN+rVV10": {"+1/0": 0.63, "0/−1": 1.9}, "PBEsol": {"+1/0": 0.69, "0/−1": 1.7}, "HSE06": {"+1/0": 1.17, "0/−1": 2.34}, "DD-PBE0": {"+1/0": 1.5, "0/−1": 2.67}}, "methods_agree_on": {"the_stablest_charge": true, "the_sign_from_its_crystal": true, "the_sign_from_the_free_atom": true}, "by_charge": {"−1": {"mean_from_its_crystal_eV": {"r²SCAN": 2.19, "r²SCAN+rVV10": 2.0, "PBEsol": 2.14}, "mean_from_the_free_atom_eV": {"r²SCAN": -0.35, "r²SCAN+rVV10": -0.79, "PBEsol": -0.96, "HSE06": -0.04, "DD-PBE0": -0.06}, "r²SCAN_lowest_sites": {"cell 1": {"from_its_crystal_eV": 2.24, "charge_correction_in_that_eV": 0.35, "film's_bonds_changed": {"broken": {"Si–H": 1}}, "neighbours_Å": "H 1.72, Si 2.50", "cell's_moment_μB": 0, "highest_filled_level": {"over_the_film's_valence_edge_eV": 2.27, "share_on_the_guest": 0.5}, "atoms_within_3.6_Å_of_the_guest_xyz": "H -0.25 -1.55 -0.71; Si 1.85 0.65 -1.55; H 0.98 2.36 0.06; H -2.19 -1.40 0.03; H 2.77 0.91 0.58; H 0.54 -0.06 3.05; H 0.01 -2.31 2.15; H -2.63 0.86 1.83; H -2.47 2.02 -0.93; H 0.92 -2.65 -1.85; C -3.20 -1.04 -0.15; C 3.25 1.19 -0.35; H -2.47 0.18 -2.48; Si 0.97 3.19 -1.16"}, "cell 2": {"from_its_crystal_eV": 2.14, "charge_correction_in_that_eV": 0.33, "film's_bonds_changed": {"broken": {"Si–C": 1}}, "neighbours_Å": "C 2.24, Si 2.47", "cell's_moment_μB": 0, "highest_filled_level": {"over_the_film's_valence_edge_eV": 2.19, "share_on_the_guest": 0.48}, "atoms_within_3.6_Å_of_the_guest_xyz": "C 0.77 0.79 1.95; Si 0.48 2.20 -1.03; H 1.47 -1.23 1.58; H 0.26 1.76 2.02; H 0.29 0.15 2.68; H -1.66 1.90 1.05; H -1.75 -1.88 -0.97; H -2.15 -0.26 2.01; H -1.78 0.34 -2.38; H -0.22 0.44 -3.09; C 2.22 -1.98 1.37; H -0.45 2.57 -2.13; H -0.53 -1.73 2.88; H 2.42 -1.94 -1.48; C 2.20 2.11 -1.82; C -1.26 0.26 -3.33"}, "cell 3": {"from_its_crystal_eV": 2.19, "charge_correction_in_that_eV": 0.36, "film's_bonds_changed": {"broken": {"Si–H": 1}}, "neighbours_Å": "H 1.71, Si 2.49", "cell's_moment_μB": 0, "highest_filled_level": {"over_the_film's_valence_edge_eV": 1.98, "share_on_the_guest": 0.49}, "atoms_within_3.6_Å_of_the_guest_xyz": "H 0.27 0.32 1.66; H 1.24 -1.76 1.25; Si -2.44 -0.39 0.34; H 2.51 0.51 0.96; H -2.13 -0.42 -2.15; C -2.96 -0.15 -1.50; H 1.56 -0.48 -2.92; H -0.14 -2.24 -2.48; H -2.63 1.99 0.58; H 0.89 1.96 -2.67; H 0.72 2.45 2.32; C -3.13 1.19 1.13"}}}, "0": {"mean_from_its_crystal_eV": {"r²SCAN": 1.81, "r²SCAN+rVV10": 1.63, "PBEsol": 1.78}, "mean_from_the_free_atom_eV": {"r²SCAN": -0.73, "r²SCAN+rVV10": -1.16, "PBEsol": -1.32, "HSE06": -0.53, "DD-PBE0": -0.55}, "r²SCAN_lowest_sites": {"cell 1": {"from_its_crystal_eV": 1.82, "film's_bonds_changed": {"broken": {"Si–C": 1}}, "neighbours_Å": "C 2.22, Si 2.57", "cell's_moment_μB": 1.0, "guest's_Hirshfeld_moment_μB": 0.65, "lowest_empty_level": {"over_the_film's_valence_edge_eV": 1.7, "share_on_the_guest": 0.47}, "atoms_within_3.6_Å_of_the_guest_xyz": "C -0.91 0.26 2.01; Si -1.98 1.46 -0.71; H 2.37 0.99 0.46; H -0.38 -0.45 2.64; H 0.86 -2.39 1.03; H -1.87 -2.32 0.30; H 2.76 -1.40 0.57; Si -2.66 -0.38 1.67; H 0.79 -0.59 -3.04; H -0.16 3.02 -1.08; H 1.22 2.74 1.19; H 1.71 2.24 -1.81; H 3.03 -0.16 -1.47; C -1.13 3.15 -0.58; H -1.59 -1.23 -2.85; C -3.31 1.03 0.58; H 1.33 -0.94 3.15; H -0.59 -3.37 -1.01"}, "cell 2": {"from_its_crystal_eV": 1.74, "film's_bonds_changed": {"broken": {"Si–C": 1}}, "neighbours_Å": "C 2.16, Si 2.57, Si 3.05", "cell's_moment_μB": 1.0, "guest's_Hirshfeld_moment_μB": 0.59, "atoms_within_3.6_Å_of_the_guest_xyz": "C -0.13 -0.21 -2.15; H 1.28 -1.91 -0.53; H -2.32 -1.04 0.03; H -2.00 1.12 -1.11; Si 2.45 0.55 0.52; H 1.28 -0.94 2.08; H -1.17 -0.49 -2.32; H 0.50 -1.02 -2.50; H -0.70 -2.58 0.89; H 0.07 2.61 1.28; H -0.24 2.78 -0.94; Si -2.06 0.09 2.24; Si 0.29 1.41 -2.97; C -0.48 0.74 3.24; Si 0.67 2.15 2.56; C 2.03 -2.68 -0.69; C 0.36 2.90 -1.84; Si -1.50 -2.33 2.13; Si -2.73 2.19 -0.39; Si 0.63 -0.79 3.39; C 2.40 1.48 2.15; C 2.98 1.70 -0.91"}, "cell 3": {"from_its_crystal_eV": 1.88, "film's_bonds_changed": {"broken": {"Si–H": 1}}, "neighbours_Å": "H 1.72, Si 2.62", "cell's_moment_μB": 1.0, "guest's_Hirshfeld_moment_μB": 0.65, "highest_filled_level": {"over_the_film's_valence_edge_eV": 0.42, "share_on_the_guest": 0.44}, "lowest_empty_level": {"over_the_film's_valence_edge_eV": 1.75, "share_on_the_guest": 0.42}, "atoms_within_3.6_Å_of_the_guest_xyz": "H 0.72 -0.13 -1.56; H 2.23 0.76 0.27; Si 0.85 -2.41 0.57; H -2.23 -1.66 0.50; H -1.51 -1.76 -1.65; H -1.90 1.70 1.31; H -0.51 -0.15 3.02; H 2.27 -2.03 -1.30; H 0.66 -1.89 -2.76; H 1.43 3.12 0.29; C -2.65 1.24 1.96; H -0.06 3.43 -1.03; C 2.46 -2.59 -0.39"}}}, "+1": {"mean_from_its_crystal_eV": {"r²SCAN": 2.69, "r²SCAN+rVV10": 2.53, "PBEsol": 2.42}, "mean_from_the_free_atom_eV": {"r²SCAN": 0.15, "r²SCAN+rVV10": -0.26, "PBEsol": -0.68, "HSE06": 0.15, "DD-PBE0": 0.13}, "r²SCAN_lowest_sites": {"cell 1": {"from_its_crystal_eV": 2.86, "charge_correction_in_that_eV": 0.24, "film's_bonds_changed": {"broken": {"Si–C": 2, "Si–H": 1, "C–H": 1}, "made": {"Si–C": 1, "C–H": 1}}, "neighbours_Å": "H 1.66, C 2.12, Si 2.47, Si 2.56", "cell's_moment_μB": 0, "atoms_within_3.6_Å_of_the_guest_xyz": "H 1.37 0.72 0.61; C 0.51 -0.84 -1.87; Si -1.78 1.52 -0.80; Si -0.73 -2.03 1.39; H -0.37 -0.68 -2.49; H 1.36 -0.36 -2.34; H 0.45 1.83 2.03; H 2.04 -1.56 1.24; H 1.87 1.36 -1.81; H -2.94 -0.62 -0.58; H 1.78 2.47 -0.45; Si 0.81 -2.61 -1.50; H 2.75 -0.15 1.57; C -0.46 -3.19 -0.15; C 2.45 2.01 -1.17; Si -1.79 2.64 1.13; C -3.27 0.37 -0.92; C -0.28 2.61 2.23; H 1.18 0.45 3.25; H -0.29 2.52 -2.46"}, "cell 2": {"from_its_crystal_eV": 2.23, "charge_correction_in_that_eV": 0.24, "film's_bonds_changed": {"broken": {"Si–Si": 1, "Si–C": 1}}, "neighbours_Å": "C 2.10, Si 2.51, Si 2.54, Si 2.62", "cell's_moment_μB": 0, "lowest_empty_level": {"over_the_film's_valence_edge_eV": 1.2, "share_on_the_guest": 0.17}, "atoms_within_3.6_Å_of_the_guest_xyz": "C -1.08 0.98 -1.50; Si -0.29 1.95 1.55; Si -2.03 -1.24 0.91; Si 0.77 -1.91 1.61; H -0.40 1.67 -1.98; H 0.51 -2.50 -0.78; H 2.25 0.79 -1.35; Si -2.45 1.79 -0.41; H 1.94 2.31 -0.60; H 2.85 0.58 1.11; C -0.93 -2.53 1.73; H 3.13 -0.46 -1.09; Si -1.92 -0.01 -2.76; C 1.48 -0.85 2.89; C 2.65 1.79 -1.25; C -1.46 3.06 0.57; H 0.30 3.14 -1.42; Si 2.34 0.76 2.49; H 1.78 -2.84 1.05; C -0.06 -3.40 -1.02"}, "cell 3": {"from_its_crystal_eV": 2.98, "charge_correction_in_that_eV": 0.24, "film's_bonds_changed": {"broken": {"Si–H": 1}}, "neighbours_Å": "H 1.71, H 1.86, Si 2.67", "cell's_moment_μB": 0, "lowest_empty_level": {"over_the_film's_valence_edge_eV": 0.51, "share_on_the_guest": 0.31}, "atoms_within_3.6_Å_of_the_guest_xyz": "H 0.37 -0.23 -1.65; H 1.77 0.55 0.19; Si 0.56 -2.55 0.54; H -2.20 1.51 1.18; H -1.86 -1.82 -1.68; H -0.85 -0.25 2.97; H -2.58 -1.75 0.44; H 1.94 -2.17 -1.35; H 1.05 3.02 0.25; Si 2.92 1.71 -0.38; H 0.31 -1.98 -2.80; C 2.14 -2.71 -0.43; H -0.42 3.35 -1.07"}}}}, "charges_with_no_value": {"+2": "In r²SCAN a hole lies in the film, or in a new bond between its anions, in most or all of the cells.", "+3": "In r²SCAN a hole lies in the film, or in a new bond between its anions, in most or all of the cells."}, "doubts": ["Some of these results are doubtful; see the notes after them."], "notes_on_the_results": {"doubts": ["At charge +1 in cell 1, the film ends 0.09 eV lower in r²SCAN once the guest is taken out again, and that gain isn't counted."]}, "run_times": ["the guest's starting places, by geometry alone, 3 runs: 36 to 41 s each on 4 vCPUs (Intel Xeon).", "relaxations with a learned potential, and not DFT, 30 runs (145 atoms): 4 to 28 s each on one shared H100.", "relaxations at each charge, in r²SCAN at the searches' cutoff, in our DFT code, 3 runs (145 atoms): 2,885 to 4,828 s each on 8 vCPUs (AMD EPYC, Intel Xeon).", "single points in r²SCAN, then r²SCAN+rVV10, then PBEsol, with the search for lower states, in our DFT code, 12 runs (144 to 145 atoms): 31 to 699 s each on 8 vCPUs (AMD EPYC, Intel Xeon).", "single points in HSE06, then DD-PBE0, with the search for lower states, in our DFT code, 3 runs (144 atoms): 13 to 19 s each on one H200.", "relaxations at each charge, in r²SCAN at the searches' cutoff, in our DFT code (145 atoms): 933 s on 4 vCPUs (Intel Xeon).", "single points in HSE06, then DD-PBE0, with the search for lower states, in our DFT code, 7 runs (145 atoms): 25 to 46 s each on one H100.", "relaxations of the film with the guest taken out, in r²SCAN at the searches' cutoff, in our DFT code, 3 runs (144 atoms): 199 to 635 s each on 4 vCPUs (AMD EPYC 9755, Intel Xeon).", "single points in r²SCAN, with the search for lower states, in our DFT code (144 atoms): 38 s on 8 vCPUs (AMD EPYC).", "single points in HSE06, then DD-PBE0, with the search for lower states, in our DFT code, 2 runs (145 atoms): 432 to 596 s each on 16 vCPUs (Intel Xeon).", "the free atom in r²SCAN, in our DFT code (1 atoms): 38 s on 8 vCPUs (AMD EPYC).", "the free atom in r²SCAN+rVV10, in our DFT code (1 atoms): 64 s on 8 vCPUs (AMD EPYC).", "the free atom in PBEsol, in our DFT code (1 atoms): 25 s on 8 vCPUs (AMD EPYC).", "the free atom in HSE06, in our DFT code (1 atoms): 30 s on 8 vCPUs (AMD EPYC).", "the free atom in DD-PBE0, in our DFT code (1 atoms): 46 s on 8 vCPUs (AMD EPYC).", "the guest's own crystal, relaxed in r²SCAN, in our DFT code (2 atoms): 23 s on 8 vCPUs (AMD EPYC).", "the guest's own crystal, relaxed in r²SCAN+rVV10, in our DFT code (2 atoms): 21 s on 8 vCPUs (AMD EPYC).", "the guest's own crystal, relaxed in PBEsol, in our DFT code (2 atoms): 15 s on 8 vCPUs (AMD EPYC)."]}